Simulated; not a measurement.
{"formula": "BaSrSb4", "space_group": "Pm", "property": "Mössbauer parameters", "of": {"nucleus": "121Sb"}, "method": {"name": "r²SCAN+rVV10", "program": "dft", "known_error": "In our tests its isomer shifts missed 16 measured ones by 0.5 mm/s on average, and its quadrupole couplings missed 83 measured ones of various elements, three of them Sb's, by 10% in the median."}, "notes": ["The parameters are for atoms at rest. Velocities are for the γ ray of 37.13 keV. The coupling is eQVzz, for the ground level's tabulated quadrupole moment Q of −543 mb (Stone, IAEA, INDC(NDS)-0833, 2021). A site's number counts its element's sites in the structure's order.", "The isomer shift is against InSb, from the density at the nucleus by a straight line that is fitted to the measured shifts of 16 sites. In our tests that line put InSb itself at +0.47 mm/s, and not at zero. How well it ranks similar crystals hasn't been tested.", "Spin–orbit coupling is left out, which can move the gradients at and beside Sb. In our tests it moved some heavy elements' by next to nothing, and Bi's in Bi₂Se₃ by over half."], "caution": "The crystal's structure or ground state is in some doubt; see the notes after the results.", "values": {"sites": {"Sb1": {"isomer_shift_mm_per_s": -1.16, "quadrupole_coupling_mm_per_s": 19.05, "Vzz_1e21_V_per_m2": -43.5, "asymmetry": 0.33, "Vzz_axis": "at 90° to its shortest bond (to Sb)"}, "Sb2": {"isomer_shift_mm_per_s": -1.35, "quadrupole_coupling_mm_per_s": 21.78, "Vzz_1e21_V_per_m2": -49.7, "asymmetry": 0.02, "Vzz_axis": "along a"}, "Sb3": {"isomer_shift_mm_per_s": -0.62, "quadrupole_coupling_mm_per_s": 18.53, "Vzz_1e21_V_per_m2": -42.3, "asymmetry": 0.16, "Vzz_axis": "at 89° to its shortest bond (to Sb)"}, "Sb4": {"isomer_shift_mm_per_s": -1.16, "quadrupole_coupling_mm_per_s": 16.59, "Vzz_1e21_V_per_m2": -37.8, "asymmetry": 0.38, "Vzz_axis": "at 90° to its shortest bond (to Sb)"}}, "mean_isomer_shift_mm_per_s": -1.07}, "structure": {"cell": {"a": 5.012, "b": 4.352, "c": 9.418, "beta": 101.32}, "sites": [["Ba", "1a", 0, 0, 0], ["Sr", "1b", 0.183, 0.5, 0.4295], ["Sb", "1a", 0.4063, 0, 0.726], ["Sb", "1a", 0.6508, 0, 0.3387], ["Sb", "1b", 0.5478, 0.5, 0.1279], ["Sb", "1b", 0.7682, 0.5, 0.6864]], "relaxed_in": "r²SCAN+rVV10", "starting_structure": "a calculated one from the Open Quantum Materials Database"}, "ground_state": {"method": "r²SCAN+rVV10", "program": "dft", "energy_above_hull_meV_per_atom": 3, "magnetic_order": "none"}, "notes_on_the_results": {"notes": ["By Löwdin's projections, Sb1's valence shell holds 1.65 s and 3.40 p electrons, of which the p orbital along the axis of Vzz holds 1.44 electrons, and the two across it 0.98 each on average; Sb2's valence shell holds 1.62 s and 3.40 p electrons, of which the p orbital along the axis of Vzz holds 1.48 electrons, and the two across it 0.96 each on average; Sb3's valence shell holds 1.60 s and 3.49 p electrons, of which the p orbital along the axis of Vzz holds 1.45 electrons, and the two across it 1.02 each on average. These counts move charge from anions to cations, so they compare only between sites with like neighbours, and to about 0.03 electron. In our tests such counts followed large changes of a gradient, but not always those of about 10%. In a few test crystals an s electron was worth about −19 mm/s of shift, and a p electron +1.", "The remaining notes are on the crystal's structure and ground state.", "The ground state's bands, in r²SCAN+rVV10, touch or overlap only slightly, and that functional can close a real gap."]}, "run_times": {"this_property": ["r²SCAN+rVV10 single point with electric field gradients, 2 runs (6 atoms): 25 s (1,008 k-points) and 44 s (1,920 k-points) on 16 vCPUs (AMD EPYC).", "r²SCAN+rVV10 single point (6 atoms, 448 k-points): 19 s on 16 vCPUs (AMD EPYC).", "Together these used 23 vCPU-minutes."]}}